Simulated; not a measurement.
{"formula": "Ba2Ag4AuZn3", "space_group": "P-4m2", "property": "plasma frequency and Fermi velocity", "method": {"name": "r²SCAN", "program": "The DFT code and BoltzTraP2 26.3.1", "known_error": "In our tests on 28 metals, its plasma frequencies missed the measured ones by 13% in the median and were mostly too high, most of all in the magnets Fe and FeSn, at 1.7 and 2.6 times the measured."}, "notes": ["BoltzTraP2 interpolated the bands from 550 irreducible k-points. The sums over the Fermi surface are at 300 K, without spin–orbit coupling. The plasma frequency is Drude's, unscreened. All electrons are taken to have one mean free path λ, which isn't calculated. Correlations that make electrons heavier are left out."], "structure": {"cell": {"a": 4.799, "c": 10.253}, "sites": [["Ba", "2g", 0, 0.5, 0.2533], ["Ag", "1a", 0, 0, 0], ["Ag", "1b", 0.5, 0.5, 0], ["Ag", "2g", 0, 0.5, 0.6345], ["Au", "1c", 0.5, 0.5, 0.5], ["Zn", "1d", 0, 0, 0.5], ["Zn", "2g", 0, 0.5, 0.8905]], "relaxed_in": "r²SCAN", "starting_structure": "a calculated one from the Alexandria database"}, "values": {"plasma_frequency_eV": 4.63, "rms_fermi_velocity_1e5_m_per_s": 6.65, "resistivity_times_mean_free_path_1e-16_ohm_m2": 16.4, "lowest_plasma_frequency_eV": 3.97, "highest_plasma_frequency_eV": 4.93, "resistivity_times_mean_free_path_along_best_axis_1e-16_ohm_m2": 14.9, "resistivity_times_mean_free_path_along_worst_axis_1e-16_ohm_m2": 20.8}, "ground_state": {"method": "r²SCAN", "program": "dft", "energy_above_hull_meV_per_atom": 75, "magnetic_order": "none"}, "notes_on_the_results": {"notes": ["The plasma frequency is 4.93 eV in the ab plane and 3.97 along c, with a root mean square of 4.63. On their own k-mesh, these sums have 0.44 states per eV and atom at the Fermi level.", "The resistivity times λ is 14.9 × 10⁻¹⁶ Ω m² in the ab plane and 20.8 along c, with a harmonic mean of 16.4."]}, "run_times": {"this_property": ["r²SCAN single point with band energies (10 atoms, 192 k-points, bands at 40 k-points): 34 s on 4 vCPUs (AMD EPYC).", "r²SCAN single point with band energies, 6 runs (10 atoms, 192 k-points): from 21 s (bands at 105 k-points) to 41 s (bands at 320 k-points) on 16 vCPUs (AMD EPYC), summing to 3.2 min.", "BoltzTraP2, band interpolation and Boltzmann transport, 4 runs (10 atoms, 7 bands): from 7 s (228 irreducible k-points) to 9 s (105 irreducible k-points) on 4 vCPUs (AMD EPYC), summing to 32 s.", "Together these used 55 vCPU-minutes."]}}